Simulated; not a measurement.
{"formula": "Ir5Ga4Al", "space_group": "P4/mmm", "property": "plasma frequency and Fermi velocity", "method": {"name": "r²SCAN", "program": "The DFT code and BoltzTraP2 26.3.1", "known_error": "In our tests on 28 metals, its plasma frequencies missed the measured ones by 13% in the median and were mostly too high, most of all in the magnets Fe and FeSn, at 1.7 and 2.6 times the measured."}, "notes": ["BoltzTraP2 interpolated the bands from 952 irreducible k-points. The sums over the Fermi surface are at 300 K, without spin–orbit coupling. The plasma frequency is Drude's, unscreened. All electrons are taken to have one mean free path λ, which isn't calculated. Correlations that make electrons heavier are left out."], "structure": {"cell": {"a": 2.981, "c": 15.495}, "sites": [["Ir", "1a", 0, 0, 0], ["Ir", "2g", 0, 0, 0.2035], ["Ir", "2g", 0, 0, 0.4029], ["Ga", "2h", 0.5, 0.5, 0.1008], ["Ga", "2h", 0.5, 0.5, 0.302], ["Al", "1d", 0.5, 0.5, 0.5]], "relaxed_in": "r²SCAN", "starting_structure": "a calculated one from the Alexandria database"}, "values": {"plasma_frequency_eV": 4.56, "rms_fermi_velocity_1e5_m_per_s": 5.36, "resistivity_times_mean_free_path_1e-16_ohm_m2": 17.5, "lowest_plasma_frequency_eV": 4.47, "highest_plasma_frequency_eV": 4.74, "resistivity_times_mean_free_path_along_best_axis_1e-16_ohm_m2": 14.3, "resistivity_times_mean_free_path_along_worst_axis_1e-16_ohm_m2": 19.7}, "ground_state": {"method": "r²SCAN", "program": "dft", "energy_above_hull_meV_per_atom": 12, "magnetic_order": "none"}, "notes_on_the_results": {"notes": ["The plasma frequency is 4.47 eV in the ab plane and 4.74 along c, with a root mean square of 4.56. On their own k-mesh, these sums have 0.38 states per eV and atom at the Fermi level.", "The resistivity times λ is 19.7 × 10⁻¹⁶ Ω m² in the ab plane and 14.3 along c, with a harmonic mean of 17.5."]}, "run_times": {"this_property": ["r²SCAN single point with band energies (10 atoms, 507 k-points, bands at 63 k-points): 21 s on 4 vCPUs (AMD EPYC).", "r²SCAN single point with band energies, 6 runs (10 atoms, 507 k-points): from 13 s (bands at 320 k-points) to 22 s (bands at 952 k-points) on 16 vCPUs (AMD EPYC), summing to 97 s.", "BoltzTraP2, band interpolation and Boltzmann transport, 4 runs (10 atoms): from 19 s (9 bands, 63 irreducible k-points) to 30 s (10 bands, 366 irreducible k-points) on 4 vCPUs (AMD EPYC), summing to 97 s.", "Together these used 34 vCPU-minutes."]}}